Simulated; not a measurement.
{"formula": "V6GaAl", "space_group": "Pm-3", "property": "orbital make-up of the electronic states", "method": {"name": "r²SCAN, with Löwdin's projections of the states", "program": "our DFT code", "known_error": "In our tests on 61 crystals, our DFT code and VASP agreed within 0.05 eV on a centre and 1 point on a share nine times in ten, but another choice of orbitals often changes a share by 10 to 60% of itself, and typically moves a centre by 0.1 eV, or by 0.3 for an early metal's d and 0.7 for a metal's p."}, "notes": ["Our DFT code projects the states on free atoms' orbitals, made orthogonal by Löwdin's method, and our own script averages over energy, so counts and shares are approximate.", "A shell's centre is the mean energy of the middle 80% of its filled states, over all its element's atoms, and its marks are the means around their 10% and 90% points. Its count includes its share of the bonds, so a formally empty shell has one too.", "Energies are from the Fermi level, and states are counted down to −17 eV. A shell may have gaps between its marks, so its centre is a mean and needn't be a level. Weight in a distant band can pull a mark far out, and the centre too.", "Densities of states are of both spins, and are converged to about 5%, except beside narrow peaks and in dips. Those at the Fermi level are averaged over about 0.1 eV, so beside a steep edge they take in its tail.", "The rest of the states lies in shells that aren't named, such as most elements' outer s, or in no orbital, as between the atoms. Most metals' empty p shells aren't projected on, so their neighbours' counts and shares take in part of that weight.", "The remaining notes are on the crystal's structure and ground state.", "r²SCAN can give a metal moments that are too large, or that the real one lacks, and can choose the wrong order."], "caution": "The crystal's structure or ground state is in some doubt; see the notes after the results.", "structure": {"cell": {"a": 4.827}, "sites": [["V", "6f", 0.2502, 0, 0.5], ["Ga", "1a", 0, 0, 0], ["Al", "1b", 0.5, 0.5, 0.5]], "relaxed_in": "r²SCAN", "starting_structure": "a calculated one from the Materials Project"}, "values": {"filled_shells": {"V 3d": {"electrons_per_atom": 4.0, "centre_eV": -1.49, "lower_mark_eV": -3.3, "upper_mark_eV": -0.3}, "Ga 4s": {"electrons_per_atom": 1.2, "centre_eV": -7.25, "lower_mark_eV": -8.3, "upper_mark_eV": -4.5}, "Ga 4p": {"electrons_per_atom": 2.8, "centre_eV": -2.81, "lower_mark_eV": -4.7, "upper_mark_eV": -1.0}, "Al 3p": {"electrons_per_atom": 2.6, "centre_eV": -2.67, "lower_mark_eV": -4.5, "upper_mark_eV": -0.9}}, "states_at_the_fermi_level_per_eV_per_atom": 0.91, "mean_states_per_eV_per_atom_in_ranges_from_the_fermi_level": {"−1.5 to 0 eV": 1.2, "−0.3 to 0 eV": 1.06, "0 to 0.3 eV": 0.75, "0 to 1.5 eV": 0.76}, "shares_at_the_fermi_level_percent": {"V 3d": 85, "Ga 4p": 4, "Al 3p": 4, "the rest": 8}, "states_at_the_fermi_level_per_eV_per_atom_of_its_element": {"V 3d": 1.03, "Ga 4s": 0.021, "Ga 4p": 0.27, "Al 3p": 0.26}}, "ground_state": {"method": "r²SCAN", "program": "our DFT code", "energy_above_hull_meV_per_atom": 62, "magnetic_order": "antiferromagnetic"}, "notes_on_the_results": {"notes": ["Within 1.5 eV of the Fermi level the density of states, per eV and atom and averaged over about 0.1 eV, is highest (1.85) at −1.45 eV. It stays above half of that from −2.23 to −0.98 eV, which reaches beyond those 1.5 eV. Within 1.5 eV of the Fermi level it is lowest (0.54) at +0.30 eV.", "The remaining notes are on the crystal's structure and ground state.", "In its magnetic order, a distortion strains the crystal by up to 0.9% and shifts atoms by up to 0.06 Å, which is averaged out in the structure that is given."]}, "run_times": {"this_property": ["Our DFT code, r²SCAN single point with density of states (8 atoms, 8×8×8 k-mesh, 14×14×14 k-mesh for the density of states, spin-polarised): 83 s on 16 vCPUs (AMD EPYC)."]}}